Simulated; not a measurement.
{"formula": "C28H22N2Nd2O18", "space_group": "P-1", "property": "band gap", "method": {"name": "HSE06, without phonons or spin–orbit coupling", "program": "our DFT code", "known_error": "In our tests on crystals other than halides to which it gave 4 to 6 eV, HSE06 missed 14 measured band gaps by 0.4 eV on average, nearly always too narrow, and 28 edges of absorption by as much, either way."}, "notes": ["Real 4f levels can lie within the gap, and absorb light below it.", "Coordinates of k are in the reciprocal axes of the conventional cell.", "The remaining notes are on the crystal's structure and ground state.", "Nd is calculated as trivalent, with its 4f electrons held in the core, so their moment and levels are left out. Its PAW file is pslibrary's, regenerated with an added f projector that was set by agreement with VASP."], "structure": {"cell": {"a": 7.275, "b": 8.508, "c": 11.87, "alpha": 74.52, "beta": 86.93, "gamma": 85.4}, "sites": [["N", "2i", 0.0076, 0.2061, 0.0661], ["H", "2i", 0.0603, 0.0996, 0.3552], ["H", "2i", 0.093, 0.115, 0.5637], ["H", "2i", 0.102, 0.3754, 0.8502], ["H", "2i", 0.0964, 0.304, 0.5309], ["H", "2i", 0.1408, 0.7278, 0.7961], ["H", "2i", 0.1794, 0.1323, 0.9392], ["H", "2i", 0.2118, 0.1591, 0.7177], ["H", "2i", 0.3636, 0.7549, 0.9123], ["H", "2i", 0.3903, 0.956, 0.0818], ["H", "2i", 0.4176, 0.1316, 0.7445], ["H", "2i", 0.4291, 0.3817, 0.9278], ["Nd", "2i", 0.2989, 0.689, 0.4964], ["C", "2i", 0.024, 0.8024, 0.8182], ["C", "2i", 0.0453, 0.6279, 0.1313], ["C", "2i", 0.0753, 0.4825, 0.3399], ["C", "2i", 0.0882, 0.1009, 0.2646], ["C", "2i", 0.1166, 0.703, 0.0211], ["C", "2i", 0.1586, 0.1215, 0.032], ["C", "2i", 0.1624, 0.5584, 0.2229], ["C", "2i", 0.2382, 0.9999, 0.2339], ["C", "2i", 0.2744, 0.0241, 0.1116], ["C", "2i", 0.3066, 0.6973, -0.0015], ["C", "2i", 0.3542, 0.5581, 0.2031], ["C", "2i", 0.4073, 0.0432, 0.515], ["C", "2i", 0.423, 0.6224, 0.0895], ["C", "2i", 0.4888, 0.4815, 0.2977], ["O", "2i", 0.0217, 0.2133, 0.574], ["O", "2i", 0.0808, 0.5707, 0.6575], ["O", "2i", 0.1648, 0.4756, 0.4299], ["O", "2i", 0.2668, 0.9602, 0.5361], ["O", "2i", 0.2948, 0.1193, 0.7817], ["O", "2i", 0.3342, 0.8939, 0.3081], ["O", "2i", 0.4077, 0.1889, 0.5164], ["O", "2i", 0.4277, 0.6515, 0.7039], ["O", "2i", 0.4823, 0.4449, 0.6244]], "relaxed_in": "r²SCAN+rVV10", "starting_structure": "a measured one from the Crystallography Open Database"}, "values": {"band_gap_eV": 4.08, "gap_type": "indirect", "valence_top_at": "zone-boundary point k = (0, 0.5, 0.5)", "conduction_bottom_at": "zone-boundary point k = (0.5, 0, 0.5)", "least_direct_gap_eV": 4.13, "least_direct_gap_at": "zone-boundary point k = (0.5, 0.5, 0)"}, "ground_state": {"method": "r²SCAN+rVV10", "program": "our DFT code", "energy_above_hull_meV_per_atom": 172, "band_gap_eV": 3.33, "magnetic_order_without_4f_moments": "none"}, "run_times": {"this_property": ["Our DFT code, HSE06 single point with band energies (72 atoms, 12 k-points, bands at 7 k-points): 8.5 min on 32 vCPUs (AMD EPYC)."]}}